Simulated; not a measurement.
{"formula": "K2GeTe4", "space_group": "P2_1/c", "property": "Bader charges", "method": {"name": "r²SCAN+rVV10, with Bader's analysis of the density", "program": "our DFT code", "known_error": "In our tests on over 100 crystals, our DFT code's and VASP's mean charges of an element differed by 0.01 e in the median, and by about 0.3 e at most, in perchlorates, where our DFT code's match a calculation with all the electrons."}, "notes": ["Sites are numbered by element in the order of the structure's list, and are given only where an element's atoms differ by 0.05 e or more.", "A Bader charge is not an oxidation state: in a salt it's usually smaller, and in an alloy it also counts how the atoms share the space.", "Our own script averages the atoms' charges, and gives any maximum of the density on a bond between two like atoms of a non-metal or metalloid to those atoms.", "The values leave out spin–orbit coupling.", "The remaining notes are on the crystal's structure and ground state.", "The gap in r²SCAN+rVV10 is typically 20 to 30% too narrow, by our tests."], "caution": "The crystal's structure or ground state is in some doubt; see the notes after the results.", "values": {"mean_charges_e": {"K": 0.81, "Ge": 0.42, "Te": -0.51}, "charges_of_unlike_sites_e": {"Te1": -0.7, "Te2": -0.75, "Te3": -0.25, "Te4": -0.34}, "mean_basin_volumes_Å3": {"K": 23.0, "Ge": 20.2, "Te": 47.7}}, "structure": {"cell": {"a": 12.653, "b": 8.472, "c": 9.876, "beta": 103.97}, "sites": [["K", "4e", 0.0456, 0.0615, 0.2102], ["K", "4e", 0.349, 0.0702, 0.6897], ["Ge", "4e", 0.2562, 0.6355, 0.5348], ["Te", "4e", 0.1145, 0.6557, 0.031], ["Te", "4e", 0.2027, 0.1452, 0.9517], ["Te", "4e", 0.3493, 0.5204, 0.7811], ["Te", "4e", 0.4314, 0.7313, 0.4546]], "relaxed_in": "r²SCAN+rVV10", "starting_structure": "a measured one from the Crystallography Open Database"}, "ground_state": {"method": "r²SCAN+rVV10", "program": "our DFT code", "energy_above_hull_meV_per_atom": 5, "magnetic_order": "none"}, "notes_on_the_results": {"notes": ["The remaining notes are on the crystal's structure and ground state.", "Learned potentials relaxed some other structures of this formula and put them higher, and DFT didn't calculate them, so one may still be lower."]}, "run_times": {"this_property": ["Our DFT code, r²SCAN+rVV10 single point with Bader charges (28 atoms, 36 k-points): 2.8 min on 4 vCPUs (Intel Xeon 6975P-C)."]}}